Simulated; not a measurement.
{"material": "amorphous SiO₂/largely crystalline HfO₂ with an oxide layer of 75% Zr and 25% Nd", "family": "dipole layers between amorphous silica and largely crystalline hafnia", "design": {"dopant": "Zr", "codopant": "Nd", "share": 25}, "added_cations_1e14_per_cm2": {"Nd": 1.81, "Zr": 5.44}, "method": "Learned potentials made this structure. NEP89 quenched the two films, and PET-MAD relaxed them, and then, with every mass set to 25 u, melted the middle of the stack at 5000 K, held it at 3200 K for 4.5 ps, cooled it to 1400 K in 9 ps and then to 100 K, and relaxed it. r²SCAN in our DFT code at 500 eV (PAW, Γ point, dipole correction) then relaxed it for up to 12 steps, towards 0.12 eV/Å. Atoms tagged 0 stayed where the potentials put them, and those tagged 2 moved as one body. The undoped stacks' and crystalline oxides' values were calculated beforehand in our DFT code, with the same PAW files. A threshold shift is the vacuum step of a blank, which is the same stack with a layer of HfO₂, less this stack's. The learned potential is poor for open 4f shells, so it melted La in place of Nd, and only the DFT relaxation tells the two apart. There Nd is trivalent, with its 4f electrons held in the core, so their levels are left out of the gap.", "check_against_measurements": "This method missed its check: for six elements, differences between mean shifts were 0.32 V off, where 0.25 was allowed and predicting no change gives 0.44. That supports a large change's direction, and not its size. The other quantities are unchecked. No measured shift was compared for Nd. No measured shift was compared for Zr.", "limits": "There is no silicon channel, gate metal or fixed charge, and the layer was put at the interface by hand. The potentials have no explicit long-range electrostatics. PET-MAD's energies favour large dipoles more than r²SCAN's do, so it probably exaggerates differences between layers. The slab's free faces can set its gap. The melt's height is fixed by an assumed volume for each oxide, which the added thickness mostly repeats.", "note": "This is one small glass. Its step scatters from glass to glass by 0.6 to 1.2 V, depending on the layer, so only the mean of many is a prediction. A state's shares are as our DFT code divides it among the atoms, and another division would give other shares.", "caution": "Some of these results are doubtful; see the notes after them.", "zero_of_the_shifts": "The blank only adds HfO₂ to HfO₂, which should shift nothing, yet its vacuum step lies 0.26 ± 0.05 V from that of the stack with no layer, for an unknown cause. So the zero of these shifts is unsure by about that much, and those from the blank were mostly more negative than the measured ones. This layer's mean shift is negative from the blank and positive from the stack with no layer, so the calculation doesn't show which way it moves a threshold.", "threshold_shift_of_all_cells_V": {"mean": -0.208, "standard_error": 0.073, "cells": 128, "mean_from_the_stack_with_no_layer": 0.056}, "r2SCAN": {"vacuum_step_hafnia_less_silica_eV": -0.498, "slab_gap_eV": 3.933, "highest_filled_state_shares": {"O": 0.95, "Si": 0.0, "Hf": 0.05, "Zr": 0.0, "Nd": 0.0}, "lowest_empty_state_shares": {"O": 0.38, "Si": 0.01, "Hf": 0.17, "Zr": 0.09, "Nd": 0.36}, "threshold_shift_V": -0.508, "largest_force_left_eV_per_angstrom": 0.782, "dopants": {"Nd": {"effective_coordination_number": 5.85, "oxygen_bond_angstrom": 2.477, "share_of_its_oxygens_on_Si": 0.2, "share_of_its_oxygens_on_Hf": 0.6}, "Zr": {"effective_coordination_number": 4.93, "oxygen_bond_angstrom": 2.06, "share_of_its_oxygens_on_Si": 0.44, "share_of_its_oxygens_on_Hf": 0.59}}, "Si_O_Si_bridges": 40, "oxygens_on_one_Si": 16, "O_O_bonds": 0}, "structure_from_the_learned_potentials": {"cell_angstrom": [10.5, 10.5, 29.0], "elements": "O Si O Si O O O O O O Si O Si O O O O Si O Si O O O Si O O Si O O O O Si Si Si O O Si O Si O O O O O O O Si Si Si O Si O Si Si O Si O O O O Si O Si Si O O O O O O Si O O Hf O O Hf Hf Hf Hf O Hf O O Hf O Hf Hf Hf Hf O Hf O O O Hf O O Hf Hf O O O O O O O O O O O Hf Hf O O O O O Hf O Hf Hf O Hf Hf O O O Hf O O O O O O O Hf O O O O O O O Zr O O O O O O O O Zr O O Nd O Zr O O Zr Zr O O Nd Zr", "tags": "01110011101001001010010001100110000011100011000111010000011110111111101121121222211212222111122112211222212212121121222121121112222112111112121111111111111111111111111", "positions_angstrom": [[3.092, 1.121, 7.466], [8.622, 7.894, 10.483], [5.268, 5.33, 9.728], [5.406, 9.344, 11.946], [2.183, 6.984, 5.674], [3.866, 6.94, 7.715], [1.542, 2.021, 9.666], [10.142, 7.268, 10.178], [3.515, 0.786, 11.415], [9.058, 6.115, 8.384], [3.036, 9.852, 10.682], [5.565, 9.463, 7.307], [1.804, 0.98, 8.431], [0.032, 4.507, 9.277], [3.583, 2.873, 5.652], [0.832, 9.074, 6.313], [9.549, 2.136, 9.962], [8.568, 6.41, 6.873], [2.285, 10.127, 9.271], [7.041, 9.083, 7.869], [3.903, 4.361, 7.948], [0.806, 7.57, 14.095], [1.005, 6.893, 7.986], [4.42, 4.039, 6.434], [9.868, 6.897, 5.984], [6.387, 8.223, 12.565], [4.961, 1.524, 11.738], [9.535, 0.22, 5.305], [8.294, 2.97, 7.934], [8.051, 4.208, 10.19], [4.485, 9.039, 10.628], [8.001, 0.454, 5.838], [0.483, 0.132, 6.04], [3.167, 1.306, 5.86], [6.786, 10.088, 5.1], [8.024, 4.979, 6.25], [3.059, 5.879, 11.576], [7.655, 6.657, 10.89], [7.766, 5.165, 11.429], [7.524, 7.674, 7.115], [7.779, 2.079, 5.659], [0.487, 0.898, 7.486], [7.678, 8.773, 9.414], [8.684, 5.053, 12.725], [7.997, 10.326, 7.367], [5.934, 3.531, 6.641], [3.774, 6.914, 6.07], [9.145, 3.505, 9.244], [0.382, 1.899, 10.856], [2.076, 8.931, 11.594], [7.532, 3.424, 6.583], [3.712, 4.379, 11.619], [3.947, 5.738, 8.822], [5.308, 9.598, 5.71], [4.627, 8.132, 5.359], [0.841, 7.464, 6.462], [4.285, 0.281, 5.293], [6.303, 4.566, 11.969], [5.282, 2.607, 10.537], [9.04, 8.626, 11.896], [1.48, 0.807, 17.168], [4.343, 5.45, 5.606], [0.006, 6.155, 9.038], [5.126, 4.173, 10.872], [6.07, 0.306, 11.703], [1.637, 5.845, 12.313], [0.34, 2.926, 12.118], [2.833, 6.126, 9.959], [0.3, 0.446, 11.532], [1.712, 0.873, 5.228], [1.43, 6.072, 13.905], [2.793, 1.254, 16.231], [3.66, 3.146, 21.894], [3.566, 5.428, 16.628], [2.097, 10.125, 18.123], [8.86, 8.393, 23.848], [0.264, 2.229, 19.767], [10.157, 3.142, 23.476], [2.246, 8.394, 22.376], [4.909, 3.142, 23.478], [6.38, 10.142, 22.086], [4.84, 2.163, 16.974], [9.198, 9.686, 14.272], [8.909, 6.641, 21.891], [5.9, 9.016, 17.107], [8.86, 1.395, 23.848], [10.157, 6.641, 23.476], [10.158, 10.141, 23.477], [7.494, 1.392, 22.373], [9.581, 4.173, 16.869], [2.541, 6.653, 17.834], [3.585, 3.201, 19.702], [2.87, 6.037, 14.795], [8.909, 10.141, 21.891], [3.611, 8.395, 23.852], [3.543, 10.362, 14.868], [1.729, 10.216, 14.145], [3.61, 4.899, 23.852], [2.244, 4.895, 22.377], [7.207, 6.212, 16.161], [5.167, 6.525, 16.599], [0.801, 4.892, 23.899], [3.61, 1.395, 23.851], [8.86, 4.894, 23.849], [1.132, 6.644, 22.087], [0.169, 0.064, 16.556], [8.91, 3.142, 21.89], [6.054, 8.391, 23.896], [2.224, 1.547, 20.305], [6.382, 3.142, 22.088], [0.485, 4.9, 14.437], [4.908, 10.141, 23.477], [3.376, 10.14, 19.607], [9.383, 3.263, 18.745], [6.053, 1.392, 23.899], [0.246, 5.665, 16.996], [1.131, 3.142, 22.089], [1.132, 10.144, 22.088], [7.495, 4.892, 22.373], [7.42, 1.52, 20.183], [2.244, 1.394, 22.377], [8.304, 6.685, 19.396], [10.244, 7.136, 19.15], [7.494, 8.393, 22.373], [1.635, 6.66, 19.565], [7.95, 5.165, 17.84], [6.776, 2.496, 17.427], [3.66, 10.144, 21.893], [4.908, 6.642, 23.477], [6.38, 6.642, 22.086], [3.66, 6.645, 21.892], [7.696, 5.021, 20.307], [4.845, 9.199, 18.741], [0.802, 8.393, 23.9], [8.051, 4.457, 15.445], [4.298, 1.441, 18.846], [7.24, 3.359, 19.199], [8.837, 7.114, 15.337], [5.376, 3.872, 19.588], [0.802, 1.392, 23.9], [2.344, 8.39, 20.24], [6.053, 4.891, 23.898], [7.686, 8.427, 20.236], [4.451, 9.454, 13.298], [0.568, 9.439, 12.755], [7.903, 2.441, 13.85], [6.556, 8.348, 15.192], [1.124, 2.179, 18.0], [6.205, 5.887, 14.285], [4.035, 6.84, 12.417], [2.14, 4.746, 20.163], [5.338, 0.396, 16.073], [3.471, 3.748, 17.711], [9.72, 3.537, 13.65], [5.003, 3.706, 15.604], [3.864, 8.64, 15.709], [8.53, 0.908, 15.772], [7.535, 10.174, 17.709], [8.122, 8.161, 13.754], [10.035, 0.49, 19.549], [5.066, 2.276, 13.17], [6.359, 3.741, 14.07], [8.204, 10.283, 19.612], [10.007, 2.668, 15.553], [7.319, 7.576, 17.768], [0.32, 7.916, 16.398], [4.809, 7.418, 14.179]]}, "structure_after_r2SCAN": {"cell_angstrom": [10.5, 10.5, 29.0], "elements": "O Si O Si O O O O O O Si O Si O O O O Si O Si O O O Si O O Si O O O O Si Si Si O O Si O Si O O O O O O O Si Si Si O Si O Si Si O Si O O O O Si O Si Si O O O O O O Si O O Hf O O Hf Hf Hf Hf O Hf O O Hf O Hf Hf Hf Hf O Hf O O O Hf O O Hf Hf O O O O O O O O O O O Hf Hf O O O O O Hf O Hf Hf O Hf Hf O O O Hf O O O O O O O Hf O O O O O O O Zr O O O O O O O O Zr O O Nd O Zr O O Zr Zr O O Nd Zr", "tags": "01110011101001001010010001100110000011100011000111010000011110111111101121121222211212222111122112211222212212121121222121121112222112111112121111111111111111111111111", "positions_angstrom": [[3.092, 1.121, 7.466], [8.574, 7.957, 10.47], [5.222, 5.317, 9.757], [5.382, 9.319, 11.801], [2.183, 6.984, 5.674], [3.866, 6.94, 7.715], [1.578, 2.067, 9.622], [10.096, 7.324, 10.166], [3.378, 0.701, 11.25], [9.058, 6.115, 8.384], [2.964, 9.745, 10.571], [5.565, 9.463, 7.307], [1.804, 0.98, 8.431], [0.013, 4.547, 9.326], [3.583, 2.873, 5.652], [0.832, 9.074, 6.313], [9.558, 2.192, 9.952], [8.568, 6.41, 6.873], [2.188, 10.065, 9.183], [7.041, 9.083, 7.869], [3.903, 4.361, 7.948], [0.146, 7.713, 13.808], [1.005, 6.893, 7.986], [4.42, 4.039, 6.434], [9.868, 6.897, 5.984], [6.421, 8.31, 12.478], [4.79, 1.423, 11.698], [9.535, 0.22, 5.305], [8.294, 2.97, 7.934], [7.976, 4.212, 10.158], [4.422, 8.956, 10.508], [8.001, 0.454, 5.838], [0.483, 0.132, 6.04], [3.167, 1.306, 5.86], [6.786, 10.088, 5.1], [8.024, 4.979, 6.25], [2.944, 5.932, 11.594], [7.587, 6.705, 10.773], [7.668, 5.229, 11.339], [7.524, 7.674, 7.115], [7.779, 2.079, 5.659], [0.487, 0.898, 7.486], [7.632, 8.826, 9.405], [8.61, 5.149, 12.622], [7.997, 10.326, 7.367], [5.934, 3.531, 6.641], [3.774, 6.914, 6.07], [9.121, 3.551, 9.239], [0.418, 1.996, 10.802], [1.97, 8.862, 11.488], [7.532, 3.424, 6.583], [3.597, 4.422, 11.685], [3.947, 5.738, 8.822], [5.308, 9.598, 5.71], [4.627, 8.132, 5.359], [0.841, 7.464, 6.462], [4.285, 0.281, 5.293], [6.226, 4.618, 11.941], [5.14, 2.63, 10.643], [8.975, 8.73, 11.844], [1.385, 1.171, 16.764], [4.343, 5.45, 5.606], [-0.004, 6.194, 9.058], [4.997, 4.197, 10.924], [5.97, 0.305, 11.495], [1.468, 5.944, 12.262], [0.399, 3.037, 12.053], [2.8, 6.111, 9.949], [0.314, 0.556, 11.48], [1.712, 0.873, 5.228], [1.019, 6.332, 13.77], [2.644, 1.646, 15.804], [3.363, 3.821, 21.628], [2.808, 6.014, 16.607], [2.009, 10.584, 17.796], [8.563, 9.067, 23.583], [0.064, 2.533, 19.278], [9.86, 3.816, 23.211], [1.949, 9.068, 22.11], [4.612, 3.816, 23.212], [6.084, 10.816, 21.82], [4.68, 2.632, 16.786], [9.004, 9.903, 14.228], [8.612, 7.315, 21.625], [5.576, 9.489, 16.909], [8.563, 2.069, 23.582], [9.86, 7.316, 23.21], [9.861, 10.815, 23.212], [7.197, 2.066, 22.107], [9.594, 4.73, 16.531], [2.288, 7.609, 17.695], [3.398, 3.841, 19.454], [2.341, 6.649, 14.714], [8.612, 10.815, 21.625], [3.314, 9.069, 23.586], [3.635, 10.872, 14.489], [1.768, 10.14, 14.062], [3.314, 5.573, 23.587], [1.948, 5.569, 22.111], [6.893, 6.566, 16.105], [4.67, 6.683, 16.162], [0.504, 5.566, 23.633], [3.314, 2.07, 23.585], [8.563, 5.568, 23.584], [0.835, 7.318, 21.822], [0.065, 0.38, 16.212], [8.614, 3.817, 21.624], [5.757, 9.066, 23.631], [1.959, 2.173, 20.019], [6.085, 3.816, 21.822], [0.141, 5.126, 14.383], [4.611, 10.816, 23.212], [3.182, 10.739, 19.374], [9.273, 3.739, 18.366], [5.756, 2.066, 23.634], [0.718, 5.839, 16.874], [0.834, 3.817, 21.824], [0.835, 10.818, 21.823], [7.198, 5.566, 22.107], [7.221, 2.154, 19.93], [1.947, 2.068, 22.111], [8.017, 7.287, 19.165], [9.965, 7.743, 18.668], [7.197, 9.067, 22.108], [1.315, 7.347, 19.374], [8.012, 5.695, 17.633], [6.603, 2.961, 17.236], [3.363, 10.818, 21.627], [4.611, 7.316, 23.211], [6.084, 7.316, 21.82], [3.363, 7.319, 21.627], [7.399, 5.644, 20.04], [4.732, 9.823, 18.654], [0.505, 9.067, 23.635], [7.819, 4.746, 15.343], [4.059, 2.016, 18.671], [7.136, 3.944, 18.917], [8.734, 7.349, 15.588], [5.214, 4.404, 19.192], [0.505, 2.066, 23.635], [2.003, 9.079, 20.019], [5.756, 5.565, 23.633], [7.425, 9.035, 19.991], [4.385, 9.489, 13.114], [0.532, 9.53, 12.654], [7.801, 2.614, 13.727], [6.468, 8.517, 15.134], [0.951, 2.523, 17.574], [6.202, 6.19, 14.138], [3.928, 6.865, 12.43], [2.002, 5.479, 19.878], [5.233, 0.875, 15.917], [3.217, 4.27, 17.446], [9.622, 3.597, 13.482], [4.849, 3.864, 15.228], [3.958, 9.186, 15.583], [8.358, 1.191, 15.616], [7.372, 10.528, 17.424], [8.118, 8.267, 13.756], [9.748, 0.834, 19.06], [4.692, 1.866, 13.26], [6.359, 4.077, 14.063], [7.871, 10.856, 19.339], [9.803, 2.979, 15.454], [6.656, 7.856, 17.736], [0.256, 8.483, 16.232], [4.652, 7.632, 14.168]]}, "notes_on_the_results": {"known_limit": "Where our DFT code holds a lanthanide's 4f shell in the core, it uses pslibrary's PAW files with an added f projector. That projector was set by agreement with VASP, so a repeat in VASP isn't wholly independent. "}, "run_times": ["melt and quench of 2 cells with the learned potential PET-MAD, 64 runs (167 atoms): 2,151 to 5,577 s each on 4 vCPUs (AMD EPYC, Intel Xeon).", "r²SCAN relaxation in our DFT code, 128 runs (167 atoms): 138 to 775 s each on 16 vCPUs (AMD EPYC, Intel Xeon).", "HSE06 single point in our DFT code, 4 runs (167 atoms): 468 to 963 s each on 16 vCPUs (AMD EPYC, Intel Xeon)."]}